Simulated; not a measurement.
{"formula": "Hf", "space_group": "P6_3/mmc", "property": "optical response and colour of a metal", "method": {"name": "r²SCAN", "program": "dft", "known_error": "In our tests on 21 metals, its reflectance near 633 nm missed the measured one by 4 percentage points in the median, but by 19 to 28 in copper, TiN and AuAl₂, and in an earlier test by 38 in VN."}, "notes": ["The spectrum is that of independent particles, without local fields or spin–orbit coupling. The free electrons' damping isn't calculated, but taken as 0.1 eV. The transitions between bands are smeared by 0.1 eV, and their lifetimes, which would smooth peaks and dips, are left out.", "A reflectance is a flat surface's at normal incidence, and the colour is that of its mirror reflection in daylight. They and ε are means over polarisations. The film is free-standing and has that mean ε, and the sunlight is AM1.5G. The sphere is far smaller than the wavelength, and a value for a range is a mean over photon energy.", "The lowest plasmon is taken as the first energy at which ε₁ rises through zero with an ε₂ under 2, or under 5 if that zero is sharp. The strongest peak of energy loss can lie far higher. Over 8 eV ε₁ often grazes zero, so the plasmon can be many eV wide, and another zero could have counted. Its energy hasn't been tested against measurement.", "The remaining notes are on the crystal's structure and ground state.", "A crystal with this formula and space group has been made, but this one began from another, predicted structure, and needn't have the same arrangement of atoms."], "structure": {"cell": {"a": 3.193, "c": 10.196}, "sites": [["Hf", "2a", 0, 0, 0], ["Hf", "2c", "1/3", "2/3", 0.25]], "relaxed_in": "r²SCAN", "starting_structure": "a calculated one from the Alexandria database"}, "values": {"unscreened_plasma_energy_of_free_electrons_eV": 4.4, "least_unscreened_plasma_energy_over_polarisations_eV": 4.34, "polarisation_of_plasmon_and_onset": "none, as they are those of the mean ε", "lowest_plasmon_eV": 17.0, "interband_onset_eV": null, "reflectance_percent": {"450 nm": 51, "550 nm": 49, "633 nm": 52, "650 nm": 53}, "permittivity_at_633_nm": {"ε1": -0.93, "ε2": 14}, "interband_ε2": {"0.5 eV": 49, "0.75 eV": 46, "1 eV": 39, "1.25 eV": 35, "1.5 eV": 24, "2 eV": 14, "3 eV": 14, "5 eV": 7.4}, "plasmonic_quality_−ε1/ε2_at_633_nm": 0.06, "colour_CIELAB": {"L*": 76, "a*": 3, "b*": 0, "C*": 3}, "sunlight_absorbed_by_an_opaque_piece_percent": 41, "daylight_through_a_10_nm_film_percent": 28, "width_of_hyperbolic_range_eV": 0.0, "absorption_of_a_small_sphere_in_water_um2_per_um3": {"400 to 700 nm": 16, "700 to 1350 nm": 5.5}, "mean_interband_ε2_from_800_to_2500_nm": 39}, "ground_state": {"method": "r²SCAN", "program": "dft", "energy_above_hull_meV_per_atom": 55, "magnetic_order": "none"}, "notes_on_the_results": {"notes": ["The free electrons' plasma energy is 4.40 eV (4.4 across c and 4.3 along c). The mean ε₁ first rises through zero at 2.03 eV, but with an ε₂ of 15 that is too damped to count as a plasmon. The lowest zero that is sharp, or has little loss, is the plasmon at 17.00 eV.", "The mean ε₂ of the transitions between bands is already over 1 at 0.3 eV, the lowest energy that is looked at, so no onset is given. A clear window, in which it stays under 1 just above the plasmon, is looked for only where the plasmon lies under 5 eV.", "At 633 nm, by axis, ε is 4.1 + 15i across c and −11 + 14i along c. Depending on the polarisation, it reflects 45% across c and 67% along c, a contrast of 22 points.", "The absorption of a small sphere of it in water has no strong, clear peak between 0.5 and 5 eV, but rises to 70 μm² per μm³ by 5 eV. The sphere's plasmon needs ε₁ near −3.5 and a small ε₂.", "From 1.79 eV to 2.45 eV, ε₁ is negative for one polarisation and positive for another, and that is the widest of several such stretches. But to count as hyperbolic it has to be larger in size than ε₂ in both, and no such range is 0.05 eV wide. Within that stretch it comes nearest at 2.02 eV, where ε is 4.5 + 16i across c and −9.4 + 12i along c.", "The remaining notes are on the crystal's structure and ground state.", "Another structure of this formula, a measured one (COD 1539076) in space group P6_3/mmc too but with its atoms arranged differently, lies 55 meV per atom below the crystal."]}, "run_times": {"this_property": ["r²SCAN single point with independent-particle optics (4 atoms, 980 k-points, 46 empty bands): 3.6 min on 4 vCPUs (AMD EPYC)."]}}